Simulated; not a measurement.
{"formula": "MgHg2CdTe4", "space_group": "I-42m", "property": "electric field gradients and quadrupole couplings", "method": {"name": "r²SCAN+rVV10", "program": "dft", "known_error": "These runs use's own PAW data, which differ from the ground state's."}, "notes": ["The gradients are for atoms at rest. Vzz is the tensor's principal value of largest size. A coupling is the size of eQVzz/h, for the isotope's tabulated quadrupole moment Q (Stone, IAEA, INDC(NDS)-0833, 2021).", "Spin–orbit coupling is left out, which can move the gradients at and beside Hg and Te. In our tests it moved some heavy elements' by next to nothing, and Bi's in Bi₂Se₃ by over half.", "We haven't compared a gradient at Hg with measurement, so the known error doesn't cover it.", "The remaining notes are on the crystal's structure and ground state.", "The ground state's two gaps alone don't show whether spin–orbit coupling has inverted the bands.", "Without spin–orbit coupling, a narrow gap in r²SCAN+rVV10 of a compound of Sb, Te, Hg or Tl can be too wide as well as too narrow.", "With spin–orbit coupling a gap in r²SCAN+rVV10 is usually too narrow, unless the bands are inverted, so it needn't be nearer the real one than the gap without."], "structure": {"cell": {"a": 6.514, "c": 12.956}, "sites": [["Mg", "2a", 0, 0, 0], ["Hg", "4d", 0, 0.5, 0.25], ["Cd", "2b", 0, 0, 0.5], ["Te", "8i", 0.2474, 0.2474, 0.123]], "relaxed_in": "r²SCAN+rVV10", "starting_structure": "a calculated one from the Alexandria database"}, "values": {"sites": {"Mg": {"Vzz_1e21_V_per_m2": 0.066, "asymmetry": 0.0, "isotope": "25Mg", "quadrupole_coupling_size_MHz": 0.318, "highest_NQR_line_MHz": 0.095}, "Hg": {"Vzz_1e21_V_per_m2": -0.66, "asymmetry": 0.0, "Vzz_axis": "along c", "isotope": "201Hg", "quadrupole_coupling_size_MHz": 6.16, "highest_NQR_line_MHz": 3.08}, "Cd": {"Vzz_1e21_V_per_m2": 0.78, "asymmetry": 0.0}, "Te": {"Vzz_1e21_V_per_m2": -15.7, "asymmetry": 0.62}}}, "ground_state": {"method": "r²SCAN+rVV10", "program": "dft", "energy_above_hull_meV_per_atom": 11, "magnetic_order": "none"}, "run_times": {"this_property": ["r²SCAN+rVV10 single point with electric field gradients (8 atoms, 147 k-points): 30 s on 4 vCPUs (Intel Xeon)."]}}